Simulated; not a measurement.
{"formula": "Rb3LaPu2O9", "space_group": "P3m1", "property": "magnetic ground state among collinear orders", "method": {"name": "r²SCAN", "program": "dft", "known_error": "On compounds of Ce, Yb and the actinides in our tests, it told rightly whether a magnet has a net moment or is an antiferromagnet in 29 of 41, and gave moments to 30 of 43 that have no magnetic order."}, "notes": ["The moments are spins alone, and a site's is that within a sphere whose radius is about 0.4 of its atom's shortest bond.", "A label such as Pu1 counts that element's sites, in the structure's order.", "The values with spin–orbit coupling rest on a further run, with no atom moved and the spins started along c. All the others leave it out. A small change in an actinide's spin doesn't show that the coupling matters little.", "A partly filled 5f shell has several states in r²SCAN, and a calculation can end in one that is up to 0.1 eV per atom above the lowest, with another gap and another ranking of the magnetic orders. An order of the 5f electrons can distort a crystal far more here than it really does: in our tests it strained a cubic one by 3.5%.", "The moments on plutonium are the spins alone, without the orbital moment, which opposes the spin and is usually as large or larger. The real moments on plutonium, and their order, may be quite different, or they may vanish.", "The fillings of the 5f orbitals in these states weren't compared, so some of the difference between them may not be a coupling of the spins.", "r²SCAN puts the filled 5f levels of plutonium too high and the empty ones too low, so the real gap may be much wider than r²SCAN's, as it was by 1.5 to 2 eV in our tests of three dioxides.", "With spin–orbit coupling a gap in r²SCAN is usually too narrow, so it needn't be nearer the real one than the gap without."], "caution": "Some of these results are doubtful; see the notes after them.", "structure": {"cell": {"a": 6.192, "c": 7.596}, "sites": [["Rb", "1a", 0, 0, 0], ["Rb", "1b", "1/3", "2/3", 0.3343], ["Rb", "1c", "2/3", "1/3", 0.6649], ["La", "1a", 0, 0, 0.4952], ["Pu", "1b", "1/3", "2/3", 0.8422], ["Pu", "1c", "2/3", "1/3", 0.163], ["O", "3d", 0.1827, 0.8173, 0.6906], ["O", "3d", 0.4911, 0.5089, 0.9934], ["O", "3d", 0.8222, 0.1778, 0.3167]], "relaxed_in": "r²SCAN", "starting_structure": "a calculated one from the Alexandria database"}, "values": {"magnetic_order": "ferrimagnetic", "kind_of_order_is_decided_in_this_method": true, "net_moment_μB_per_formula_unit": 2.0, "magnetisation_T": 0.092, "site_moments_μB": {"Pu1": -1.14, "Pu2": 2.75, "O1": 0.07, "O3": -0.07}, "with_spin_orbit": {"sizes_of_spin_moments_μB": {"Pu": {"from": 1.04, "to": 2.55}}, "net_spin_moment_μB_per_formula_unit": 1.88}, "without_it_on_the_same_k_points": {"sizes_of_spin_moments_μB": {"Pu": {"from": 1.14, "to": 2.75}}, "net_spin_moment_μB_per_formula_unit": 2.0}, "list_of_orders_from_another_structure_or_filling": [{"order": "spins opposed in 1/3 of the Pu–Pu pairs at 4.29 Å and 1/3 at 6.29 Å", "energy_meV_per_magnetic_atom": -90}, {"order": "spins opposed in 1/3 of the Pu–Pu pairs at 4.29 Å and 2/3 at 6.29 Å", "energy_meV_per_magnetic_atom": -88}, {"order": "parallel spins", "energy_meV_per_magnetic_atom": 0}, {"order": "spins opposed in none of the Pu–Pu pairs at 4.29 Å and all at 6.29 Å", "energy_meV_per_magnetic_atom": 1.2}, {"order": "spins opposed in all of the Pu–Pu pairs at 4.29 Å and none at 6.29 Å", "energy_meV_per_magnetic_atom": 92}]}, "ground_state": {"method": "r²SCAN", "program": "dft", "energy_above_hull_meV_per_atom": 52}, "notes_on_the_results": {"notes": ["By their coarse meshes of k-points, the list's energies can be several meV off.", "The runs in the list of orders had another structure, spin state or filling of the orbitals than the ground state, so their energies don't measure the coupling of its spins.", "The crystal's relaxation began in space group P-3m1 with 15 atoms in the primitive cell, and didn't keep that symmetry.", "Spins are opposed in all of the Pu1–Pu2 pairs at 4.33 Å and in none of the Pu1–Pu1 pairs at 6.19 Å. The pairs that O bridges at over 140° are Pu–O–Pu at 4.33 Å (180°), all opposed.", "This is the lowest state found from 15 collinear starts. The list's distances and energies, per Pu, are from rougher runs with fewer k-points, on the structure to which parallel spins first relaxed. The order that ends lowest has all at 4.29 Å and all at 6.29 Å opposed. With the two compared states relaxed and with the full k-points, this state lies 65 meV per Pu below parallel spins. The list leaves out further states, from +18.6 up. In the list, the states at 0, +1.2 and +92 are metals.", "This order ends lower than in the list, after a relaxation that shifts atoms by up to 0.11 Å.", "Parallel spins gain 87 meV per Pu on leaving the crystal's symmetry, under which the electrons share a degenerate level's orbitals equally. That comes from filling some of those orbitals rather than others, together with the distortion, and mostly from the filling if the atoms hardly move. The comparison of the orders allows for it.", "Spin–orbit coupling, which the search of orders leaves out, splits an f shell's levels by itself, so the real crystal may gain nothing by distorting."]}}